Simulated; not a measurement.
{"formula": "Na5I4Br", "space_group": "I4/mmm", "property": "orbital make-up of the electronic states", "method": {"name": "r²SCAN+rVV10, with Löwdin's projections of the states", "program": "our DFT code", "known_error": "In our tests on 61 crystals, our DFT code and VASP agreed within 0.05 eV on a centre and 1 point on a share nine times in ten, but another choice of orbitals often changes a share by 10 to 60% of itself, and typically moves a centre by 0.1 eV, or by 0.3 for an early metal's d and 0.7 for a metal's p."}, "notes": ["Our DFT code projects the states on free atoms' orbitals, made orthogonal by Löwdin's method, and our own script averages over energy, so counts and shares are approximate.", "A shell's centre is the mean energy of the middle 80% of its filled states, over all its element's atoms, and its marks are the means around their 10% and 90% points. Its count includes its share of the bonds, so a formally empty shell has one too.", "Energies are from the valence-band top, and states are counted down to −17 eV. A shell may have gaps between its marks, so its centre is a mean and needn't be a level. Weight in a distant band can pull a mark far out, and the centre too.", "The shares of the highest filled and the lowest empty state are means over any states that are degenerate with them. Those within 0.3 eV can differ, since a flatter band nearby can outweigh that state.", "These states are calculated without spin–orbit coupling, which would split Br 4p and I 5p.", "The remaining notes are on the crystal's structure and ground state.", "The gap of a halide in r²SCAN+rVV10 is typically 25 to 35% too narrow, by our tests.", "With spin–orbit coupling a gap in r²SCAN+rVV10 is usually too narrow, so it needn't be nearer the real one than the gap without."], "caution": "Some of these results are doubtful; see the notes after them.", "structure": {"cell": {"a": 4.467, "c": 31.474}, "sites": [["Na", "2a", 0, 0, 0], ["Na", "4e", 0, 0, 0.2001], ["Na", "4e", 0, 0, 0.4057], ["I", "4e", 0, 0, 0.0981], ["I", "4e", 0, 0, 0.3017], ["Br", "2b", 0, 0, 0.5]], "relaxed_in": "r²SCAN+rVV10", "starting_structure": "a calculated one from the Alexandria database"}, "values": {"filled_shells": {"I 5p": {"electrons_per_atom": 5.7, "centre_eV": -0.96, "lower_mark_eV": -2.0, "upper_mark_eV": -0.3}, "Br 4p": {"electrons_per_atom": 5.7, "centre_eV": -1.4, "lower_mark_eV": -2.1, "upper_mark_eV": -0.7}}, "shares_within_0.3_eV_of_the_valence_band_top_percent": {"I 5p": 96, "Br 4p": 3, "the rest": 1}, "shares_within_0.3_eV_of_the_conduction_band_bottom_percent": {"I 5p": 3, "Br 4p": 1, "the rest": 96}, "shares_of_the_highest_filled_state_percent": {"I 5p": 97, "Br 4p": 2}, "shares_of_the_lowest_empty_state_percent": {"I 5p": 1, "the rest": 99}}, "ground_state": {"method": "r²SCAN+rVV10", "program": "our DFT code", "energy_above_hull_meV_per_atom": 11, "magnetic_order": "none"}, "notes_on_the_results": {"notes": ["The rest of the states lies in shells that aren't named, such as most elements' outer s, or in no orbital, as between the atoms. At the conduction-band bottom it is so large that the named shells are a poor description. Most metals' empty p shells aren't projected on, so their neighbours' counts and shares take in part of that weight."]}, "run_times": {"this_property": ["Our DFT code, r²SCAN+rVV10 single point with density of states (10 atoms, 6×6×6 k-mesh, 13×13×13 k-mesh for the density of states): 20 s on 16 vCPUs (AMD EPYC)."]}}